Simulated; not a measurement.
{"formula": "C18H13BrS", "space_group": "P-1", "property": "orbital make-up of the electronic states", "method": {"name": "r²SCAN+rVV10, with Löwdin's projections of the states", "program": "our DFT code", "known_error": "In our tests on 61 crystals, our DFT code and VASP agreed within 0.05 eV on a centre and 1 point on a share nine times in ten, but another choice of orbitals often changes a share by 10 to 60% of itself, and typically moves a centre by 0.1 eV, or by 0.3 for an early metal's d and 0.7 for a metal's p."}, "notes": ["Our DFT code projects the states on free atoms' orbitals, made orthogonal by Löwdin's method, and our own script averages over energy, so counts and shares are approximate.", "A shell's centre is the mean energy of the middle 80% of its filled states, over all its element's atoms, and its marks are the means around their 10% and 90% points. Its count includes its share of the bonds, so a formally empty shell has one too.", "Energies are from the valence-band top, and states are counted down to −12 eV, or −17 for C 2p, S 3p and Br 4p. A shell may have gaps between its marks, so its centre is a mean and needn't be a level. Weight in a distant band can pull a mark far out, and the centre too.", "The shares of the highest filled and the lowest empty state are means over any states that are degenerate with them. Those within 0.3 eV can differ, since a flatter band nearby can outweigh that state.", "The rest of the states lies in shells that aren't named, such as most elements' outer s, or in no orbital, as between the atoms.", "These states are calculated without spin–orbit coupling, which would split Br 4p.", "The remaining notes are on the crystal's structure and ground state.", "In a crystal of molecules, the gap in r²SCAN+rVV10 was typically 35 to 45% narrower than by G₀W₀ in our tests."], "values": {"filled_shells": {"C 2p": {"electrons_per_atom": 3.1, "centre_eV": null, "lower_mark_eV": null, "upper_mark_eV": -1.6}, "H 1s": {"electrons_per_atom": 0.7, "centre_eV": -6.02, "lower_mark_eV": -10.3, "upper_mark_eV": -3.4}, "S 3p": {"electrons_per_atom": 4.1, "centre_eV": -3.18, "lower_mark_eV": null, "upper_mark_eV": -0.1}, "Br 4p": {"electrons_per_atom": 5.1, "centre_eV": -3.04, "lower_mark_eV": -6.2, "upper_mark_eV": -1.4}}, "shares_within_0.3_eV_of_the_valence_band_top_percent": {"S 3p": 49, "C 2p": 42, "Br 4p": 6, "H 1s": 1, "the rest": 2}, "shares_within_0.3_eV_of_the_conduction_band_bottom_percent": {"C 2p": 88, "H 1s": 4, "S 3p": 1, "Br 4p": 1, "the rest": 6}, "shares_of_the_highest_filled_state_percent": {"S 3p": 49, "C 2p": 42, "Br 4p": 7, "the rest": 2}, "shares_of_the_lowest_empty_state_percent": {"C 2p": 89, "H 1s": 4, "Br 4p": 1, "S 3p": 1, "the rest": 6}}, "structure": {"cell": {"a": 7.189, "b": 9.185, "c": 10.725, "alpha": 78.9, "beta": 75.49, "gamma": 85.6}, "sites": [["C", "2i", 0.0275, 0.31, 0.002], ["C", "2i", 0.0305, 0.1859, 0.0987], ["C", "2i", 0.1219, 0.6652, 0.061], ["C", "2i", 0.1167, 0.9148, 0.8685], ["C", "2i", 0.1582, 0.5783, 0.6425], ["C", "2i", 0.1751, 0.7158, 0.5568], ["C", "2i", 0.207, 0.2909, 0.6532], ["C", "2i", 0.2114, 0.452, 0.5901], ["C", "2i", 0.2478, 0.7279, 0.4234], ["C", "2i", 0.2652, 0.8925, 0.9323], ["C", "2i", 0.2685, 0.7665, 0.0287], ["C", "2i", 0.2844, 0.2057, 0.5384], ["C", "2i", 0.2868, 0.4653, 0.4539], ["C", "2i", 0.3134, 0.6021, 0.3633], ["C", "2i", 0.3364, 0.3246, 0.4189], ["C", "2i", 0.4034, 0.5881, 0.2307], ["C", "2i", 0.4211, 0.3155, 0.2909], ["C", "2i", 0.4551, 0.4484, 0.1996], ["H", "2i", 0.0612, 0.2593, 0.707], ["H", "2i", 0.1052, 0.5766, 0.7466], ["H", "2i", 0.1488, 0.1673, 0.1463], ["H", "2i", 0.1426, 0.3882, 0.9749], ["H", "2i", 0.1252, 0.5673, 0.1352], ["H", "2i", 0.1137, 0.0133, 0.7947], ["H", "2i", 0.1303, 0.8162, 0.5969], ["H", "2i", 0.175, 0.1349, 0.5287], ["H", "2i", 0.2949, 0.2678, 0.725], ["H", "2i", 0.3774, 0.9732, 0.908], ["H", "2i", 0.4082, 0.1327, 0.5516], ["H", "2i", 0.4673, 0.2105, 0.2594], ["H", "2i", 0.4741, 0.558, 0.9011], ["S", "2i", 0.469, 0.7389, 0.0988], ["Br", "2i", 0.2486, 0.9267, 0.328]], "relaxed_in": "r²SCAN+rVV10", "starting_structure": "a measured one from the Crystallography Open Database"}, "ground_state": {"method": "r²SCAN+rVV10", "program": "our DFT code", "energy_above_hull_meV_per_atom": 165, "magnetic_order": "none"}, "notes_on_the_results": {"notes": ["Part of C 2p lies far down, among the s bands, which pull its lower mark down to −12.0 eV, and can pull its centre too, which comes out at −5.64 eV, so neither is given as a value.", "Part of S 3p lies far down, among the s bands, which pull its lower mark down to −8.4 eV, so that isn't given as a value."]}, "run_times": {"this_property": ["Our DFT code, r²SCAN+rVV10 single point with density of states (66 atoms, 36 k-points, 288-point k-mesh for the density of states): 2.3 min on 16 vCPUs (AMD EPYC)."]}}